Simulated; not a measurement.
{"formula": "LiNiAcF6", "space_group": "P312", "property": "electric field gradients and quadrupole couplings", "method": {"name": "r²SCAN+U (U = 2.4 eV on Ni)", "program": "our DFT code", "known_error": "In our tests on 74 crystals, none a known magnet or with a U, 83 quadrupole couplings lay typically 10% from the measured ones, but small ones can be far off, and in four salts with nearly degenerate d orbitals Fe's Mössbauer splittings were mostly 1.6 to 3 times too large."}, "notes": ["The gradients are for atoms at rest. Vzz is the tensor's principal value of largest size. A coupling is the size of eQVzz/h, for the isotope's tabulated quadrupole moment Q (Stone, IAEA, INDC(NDS)-0833, 2021).", "The gradient at Ni is less sure than the known error says. In our repeats of gradients over 0.3 × 10²¹ V/m² that passed our other checks, our DFT code's and VASP's sizes differed by over a quarter at 17 of 48 sites of Ni and 12 of 44 of Ir, against 4% of all others.", "We haven't compared a gradient at Ac with measurement, so the known error doesn't cover it.", "The gradients are those of the magnetic state, whose order, uneven filling of the orbitals or slight distortion can give a site a gradient or an asymmetry that the structure's symmetry forbids. Where it makes a site's atoms differ, the largest is given. An NQR line leaves out the hyperfine field of that order, which would split it.", "The values leave out spin–orbit coupling.", "The remaining notes are on the crystal's structure and ground state.", "In our tests on five chlorides and bromides, the gap in r²SCAN with a U was up to 1.5 eV too narrow. We have tested no fluoride, whose gap may be several eV too narrow.", "r²SCAN+U can choose the wrong magnetic order, or give one to a crystal that really has none."], "caution": "The crystal's structure or ground state is in some doubt; see the notes after the results.", "structure": {"cell": {"a": 5.217, "c": 5.28}, "sites": [["Li", "1a", 0, 0, 0], ["Ni", "1c", "1/3", "2/3", 0], ["Ac", "1f", "2/3", "1/3", 0.5], ["F", "6l", 0.0374, 0.3362, 0.2168]], "relaxed_in": "r²SCAN+U (U = 2.4 eV on Ni)", "starting_structure": "a calculated one from the Alexandria database"}, "values": {"sites": {"Li": {"Vzz_1e21_V_per_m2": -0.035, "asymmetry": 0.0, "Vzz_axis": "along c", "isotope": "7Li", "quadrupole_coupling_size_MHz": 0.034, "highest_NQR_line_MHz": 0.017}, "Ni": {"Vzz_1e21_V_per_m2": 0.22, "asymmetry": 0.0, "isotope": "61Ni", "quadrupole_coupling_size_MHz": 0.873, "highest_NQR_line_MHz": 0.436}, "Ac": {"Vzz_1e21_V_per_m2": -16.6, "asymmetry": 0.0}, "F": {"Vzz_1e21_V_per_m2": 4.78, "asymmetry": 0.28}}}, "ground_state": {"method": "r²SCAN+U", "program": "our DFT code", "energy_above_hull_meV_per_atom": 75, "magnetic_order": "ferromagnetic", "kind_of_order_is_decided_in_this_method": false}, "notes_on_the_results": {"notes": ["The remaining notes are on the crystal's structure and ground state.", "The magnetic order is undecided, since the lowest states are too close to rank with confidence.", "The gap depends on the order: in r²SCAN+U and on the same k-points, another state, with opposed spins and no net moment, has a gap that is 0.05 eV wider."]}, "run_times": {"this_property": ["Our DFT code, r²SCAN+U single point with electric field gradients (9 atoms, 384 k-points, spin-polarised): 1.7 min on 4 vCPUs (Intel Xeon)."]}}